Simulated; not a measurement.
{"material": "amorphous Hf₀.₈Sc₀.₂O₁.₉ on monolayer WSe₂", "family": "amorphous insulators on monolayer channels", "design": {"channel": "WSe2", "host": "Hf", "guest": "Sc", "share": 0.2, "nitrogen": 0}, "what": "one cell of amorphous Hf₀.₈Sc₀.₂O₁.₉", "formula": "Hf24Sc6O57", "method": "Quenched from the melt with the learned potential PET-MAD, which also gave the vibrations, and relaxed with its cell in r²SCAN (our DFT code). The gap with vibrations is from one snapshot, so its difference from the gap at rest is noisy. A gap is at Γ. It passes over one filled level for every 20 anions, and up to as many empty ones that are spread over fewer than ten atoms. The optical permittivity is from r²SCAN in VASP.", "check_against_measurements": {"summary": "This method failed its check, against 20 barriers for holes by photoemission on MoS₂ and WS₂ of one or more layers. A change of insulator was 1.31 eV off (root mean square), where 0.5 was allowed and predicting no change gives 1.28. The values were 1.0 eV off, and the worst, one each of TiO₂ and ZnO, 2.5 eV. Three changes of channel on silica were 0.95 eV off, against 0.57. Six conduction edges by internal photoemission were from 0.4 eV too low to 1.4 eV too high. These figures are from before hydrogen was tethered to the anions in the melt. The channel's gap, which the barrier for electrons subtracts, is unchecked, as are the density, the permittivity and the bonds.", "properties": {}}, "caveats": ["By our own rule, a cell is partly crystallised if its cations' strongest Bragg peak is over half a perfect crystal's. Glassy ones have 0.15 to 0.4 of it, and some lie between.", "The hybrid's gaps of these glasses can miss those of real films by about 2 eV either way. Silica's is 9.9 eV against a measured 8.9 (Afanas'ev and Stesmans, 2000)."], "quench_ps": 14.4, "partly_crystallised": false, "density_g_cm3": 8.144, "optical_permittivity_zz": 4.1, "gap_ev": {"r2scan": 4.519, "hse06": 5.697, "dielectric_dependent_pbe0": 6.399, "dielectric_dependent_pbe0_with_vibrations": 6.193}, "cations": {"Hf": {"anions_around": 6.333, "median_bond_angstrom": 2.103}, "Sc": {"anions_around": 6.0, "median_bond_angstrom": 2.15}}, "largest_force_left_ev_angstrom": 0.052, "structure_from_learned_potential": {"lattice_angstrom": [[10.323, 0.0, 0.0], [0.0, 10.323, 0.0], [0.0, 0.0, 10.323]], "sites_fractional": [["O", 0.8463, 0.4522, 0.1609], ["O", 0.7574, 0.9589, 0.2733], ["Hf", 0.2989, 0.8143, 0.4765], ["Hf", 0.6308, 0.7208, 0.5677], ["O", 0.6532, 0.0365, 0.7897], ["Sc", 0.3024, 0.2493, 0.1545], ["Hf", 0.2084, 0.4935, 0.6711], ["O", 0.4847, 0.7463, 0.3861], ["O", 0.2247, 0.0496, 0.5208], ["O", 0.1261, 0.4132, 0.8723], ["O", 0.7598, 0.2174, 0.2757], ["O", 0.3994, 0.8926, 0.8946], ["O", 0.4705, 0.8648, 0.6019], ["O", 0.2663, 0.6664, 0.3258], ["O", 0.7196, 0.9022, 0.533], ["Hf", 0.1424, 0.0323, 0.3299], ["O", 0.0955, 0.3209, 0.1554], ["O", 0.704, 0.059, 0.0348], ["Hf", 0.9849, 0.4186, 0.0162], ["Sc", 0.9055, 0.5474, 0.5138], ["Sc", 0.1402, 0.9465, 0.9899], ["Hf", 0.5203, 0.034, 0.9441], ["O", 0.1655, 0.0593, 0.8156], ["Sc", 0.5991, 0.0896, 0.2568], ["O", 0.0137, 0.3455, 0.4354], ["O", 0.2423, 0.2011, 0.3301], ["O", 0.895, 0.7575, 0.2068], ["O", 0.5275, 0.2585, 0.1474], ["Hf", 0.4797, 0.4573, 0.108], ["Hf", 0.8612, 0.2302, 0.4361], ["O", 0.1096, 0.7419, 0.8968], ["Hf", 0.8337, 0.102, 0.8569], ["O", 0.8651, 0.2645, 0.9654], ["O", 0.4807, 0.1977, 0.6413], ["Hf", 0.7928, 0.8756, 0.0813], ["Hf", 0.5828, 0.0388, 0.591], ["Hf", 0.0808, 0.001, 0.6508], ["O", 0.3275, 0.4359, 0.2461], ["Hf", 0.4156, 0.5358, 0.4072], ["O", 0.7181, 0.1768, 0.5568], ["O", 0.04, 0.5785, 0.6577], ["O", 0.9531, 0.8571, 0.6581], ["O", 0.9409, 0.1311, 0.7046], ["Sc", 0.7298, 0.3033, 0.1058], ["Hf", 0.2342, 0.6096, 0.9892], ["O", 0.248, 0.2953, 0.682], ["O", 0.0207, 0.5911, 0.3611], ["O", 0.9672, 0.0565, 0.4375], ["O", 0.4167, 0.638, 0.0608], ["O", 0.4979, 0.0771, 0.4176], ["Hf", 0.4332, 0.7947, 0.1931], ["O", 0.3234, 0.3896, 0.005], ["Hf", 0.8631, 0.8731, 0.405], ["Hf", 0.6976, 0.5714, 0.8487], ["O", 0.8914, 0.5395, 0.889], ["O", 0.7804, 0.4039, 0.4959], ["O", 0.2196, 0.1199, 0.0438], ["O", 0.4269, 0.1853, 0.8951], ["O", 0.9367, 0.9688, 0.9492], ["O", 0.239, 0.7872, 0.0953], ["O", 0.0602, 0.9418, 0.1785], ["Hf", 0.9471, 0.7163, 0.7907], ["O", 0.4757, 0.344, 0.4422], ["O", 0.6384, 0.7617, 0.1394], ["O", 0.312, 0.589, 0.8103], ["O", 0.3272, 0.6377, 0.5726], ["Hf", 0.0975, 0.742, 0.2379], ["Hf", 0.6144, 0.3517, 0.5876], ["Hf", 0.2449, 0.236, 0.872], ["O", 0.792, 0.7609, 0.9172], ["O", 0.5644, 0.5427, 0.5409], ["O", 0.2992, 0.9171, 0.3057], ["O", 0.222, 0.8442, 0.6606], ["O", 0.647, 0.4764, 0.0156], ["O", 0.5675, 0.5292, 0.2682], ["O", 0.79, 0.6406, 0.6692], ["Hf", 0.3784, 0.7675, 0.754], ["Hf", 0.1299, 0.4377, 0.3096], ["O", 0.652, 0.4076, 0.7636], ["Hf", 0.3346, 0.2283, 0.5101], ["O", 0.7782, 0.6847, 0.4197], ["Sc", 0.7422, 0.6104, 0.2287], ["O", 0.0821, 0.842, 0.414], ["O", 0.5644, 0.6946, 0.7602], ["O", 0.0956, 0.5669, 0.1206], ["O", 0.4833, 0.9759, 0.1357], ["O", 0.2485, 0.4271, 0.4817]]}, "structure_after_r2scan": {"lattice_angstrom": [[10.461, -0.031, -0.004], [-0.031, 9.949, -0.257], [-0.004, -0.257, 10.714]], "sites_fractional": [["O", 0.8346, 0.4503, 0.1481], ["O", 0.7227, 0.9729, 0.2715], ["Hf", 0.3442, 0.8647, 0.4935], ["Hf", 0.6594, 0.7177, 0.5868], ["O", 0.6803, 0.0519, 0.7725], ["Sc", 0.2784, 0.2417, 0.1564], ["Hf", 0.2222, 0.5124, 0.653], ["O", 0.4667, 0.7501, 0.3734], ["O", 0.2054, 0.058, 0.5251], ["O", 0.1293, 0.4202, 0.8933], ["O", 0.7367, 0.2351, 0.2574], ["O", 0.43, 0.8806, 0.9156], ["O", 0.507, 0.86, 0.621], ["O", 0.247, 0.6323, 0.3195], ["O", 0.731, 0.9063, 0.5385], ["Hf", 0.1208, 0.0364, 0.3439], ["O", 0.0946, 0.3115, 0.1572], ["O", 0.6918, 0.0568, 0.0206], ["Hf", 0.981, 0.4192, 0.0198], ["Sc", 0.9228, 0.5593, 0.513], ["Sc", 0.1425, 0.9372, 0.0012], ["Hf", 0.4858, 0.06, 0.9895], ["O", 0.1514, 0.0758, 0.8436], ["Sc", 0.5764, 0.1141, 0.2956], ["O", 0.0157, 0.3533, 0.4237], ["O", 0.249, 0.1876, 0.3306], ["O", 0.8809, 0.7735, 0.205], ["O", 0.5162, 0.2348, 0.1281], ["Hf", 0.4789, 0.4467, 0.107], ["Hf", 0.8513, 0.2512, 0.4013], ["O", 0.1136, 0.7405, 0.9054], ["Hf", 0.8482, 0.085, 0.8509], ["O", 0.8748, 0.2496, 0.9654], ["O", 0.4915, 0.2173, 0.6309], ["Hf", 0.7624, 0.8746, 0.085], ["Hf", 0.5998, 0.0473, 0.6083], ["Hf", 0.0957, 0.0045, 0.6754], ["O", 0.3345, 0.4203, 0.2427], ["Hf", 0.4147, 0.5391, 0.3963], ["O", 0.6983, 0.174, 0.4966], ["O", 0.0515, 0.5762, 0.653], ["O", 0.978, 0.8565, 0.691], ["O", 0.9474, 0.1302, 0.7054], ["Sc", 0.722, 0.2796, 0.0822], ["Hf", 0.2313, 0.5968, 0.9843], ["O", 0.2569, 0.3067, 0.6827], ["O", 0.0083, 0.5926, 0.3475], ["O", 0.9396, 0.0746, 0.4074], ["O", 0.4115, 0.6255, 0.0613], ["O", 0.4558, 0.0384, 0.4528], ["Hf", 0.4244, 0.7917, 0.1924], ["O", 0.3226, 0.3788, 0.0077], ["Hf", 0.8428, 0.8846, 0.3856], ["Hf", 0.7009, 0.5529, 0.8528], ["O", 0.8929, 0.5382, 0.8956], ["O", 0.786, 0.4188, 0.4919], ["O", 0.2858, 0.0909, 0.0333], ["O", 0.4364, 0.1817, 0.8616], ["O", 0.9341, 0.9353, 0.9446], ["O", 0.2402, 0.7852, 0.1011], ["O", 0.0706, 0.9615, 0.1752], ["Hf", 0.9392, 0.7333, 0.8245], ["O", 0.4829, 0.322, 0.418], ["O", 0.6279, 0.7494, 0.1447], ["O", 0.3134, 0.5957, 0.8074], ["O", 0.3301, 0.6584, 0.566], ["Hf", 0.1034, 0.7456, 0.2492], ["Hf", 0.6179, 0.3617, 0.5673], ["Hf", 0.2608, 0.2476, 0.8627], ["O", 0.767, 0.7524, 0.9253], ["O", 0.5596, 0.5505, 0.5299], ["O", 0.2618, 0.8892, 0.3227], ["O", 0.2655, 0.8816, 0.6759], ["O", 0.6336, 0.4445, 0.9958], ["O", 0.5669, 0.5232, 0.2628], ["O", 0.8071, 0.6487, 0.6804], ["Hf", 0.4027, 0.7692, 0.7631], ["Hf", 0.136, 0.4458, 0.3079], ["O", 0.6778, 0.3984, 0.7378], ["Hf", 0.3391, 0.2249, 0.5089], ["O", 0.7773, 0.6842, 0.423], ["Sc", 0.7443, 0.6079, 0.2377], ["O", 0.0372, 0.8517, 0.4067], ["O", 0.5728, 0.6716, 0.7614], ["O", 0.0925, 0.5684, 0.1184], ["O", 0.4769, 0.9803, 0.1734], ["O", 0.2599, 0.4234, 0.4758]]}, "run_times": ["r²SCAN and HSE06 on the channel in our DFT code, 2 runs (3 to 12 atoms): 24 to 45 s each on 16 vCPUs (AMD EPYC, Intel Xeon).", "melt, quench and vibrations of the glass with PET-MAD, 6 runs (87 atoms): 2,039 to 2,196 s each on 4 vCPUs (AMD EPYC).", "r²SCAN relaxation of the glass in our DFT code, 6 runs (87 atoms): 123 to 295 s each on 16 vCPUs (AMD EPYC, Intel Xeon).", "levels of the glass in our DFT code, once with HSE06 and twice with dielectric-dependent PBE0, 6 runs (87 atoms): 292 to 955 s each on 16 vCPUs (AMD EPYC, Intel Xeon).", "melt and quench of the film with PET-MAD, 16 runs (128 atoms): 948 to 3,147 s each on 4 vCPUs (AMD EPYC, Intel Xeon).", "relaxation of the sheet on the film with PET-MAD and D3, 16 runs (164 atoms): 314 to 752 s each on 4 vCPUs (AMD EPYC, Intel Xeon).", "r²SCAN+rVV10 relaxation of the stack in our DFT code, 16 runs (164 atoms): 110 to 326 s each on 16 vCPUs (AMD EPYC, Intel Xeon)."]}